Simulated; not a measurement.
{"formula": "Cs2CuCl4", "space_group": "Pnma", "property": "the elastic constants, and the bulk, shear and Young's moduli", "method": {"name": "small strains, starting from the crystal as relaxed in r²SCAN+D4", "program": "our DFT code", "run_in": "r²SCAN+D4", "as_run": ["Our DFT code strained the relaxed crystal, in r²SCAN+D4."], "in_general": "The cell is strained slightly along each independent direction, its atoms are relaxed, and the elastic constants are read from the stresses, in the ground state's own method and magnetic order. The moduli are Hill's means for a dense polycrystal at 0 K. They say how a perfect crystal gives at first, and nothing of when it yields or breaks. Our DFT code, VASP or ABINIT gives the forces and stresses, and our own scripts fit the constants to them. Outside our DFT code they also relax the atoms, and they correct VASP's stress for its cutoff."}, "notes": ["Our DFT code strained the relaxed crystal, in r²SCAN+D4."], "structure": {"cell": {"a": 9.764, "b": 7.571, "c": 12.291}, "sites": [["Cs", "4c", 0.0097, 0.25, 0.1717], ["Cs", "4c", 0.1328, 0.25, 0.6046], ["Cu", "4c", 0.2308, 0.25, 0.9182], ["Cl", "4c", 0.0051, 0.25, 0.8784], ["Cl", "4c", 0.3479, 0.25, 0.0757], ["Cl", "8d", 0.2087, 0.0155, 0.3576]], "relaxed_in": "r²SCAN+D4", "starting_structure": "a measured one from the Crystallography Open Database"}, "values": {"bulk_modulus_in_GPa": 15, "shear_modulus_in_GPa": 5, "Young's_modulus_in_GPa": 14}, "notes_on_the_results": {"notes": ["Elastic constants in GPa (atoms relaxed under strains of about 1%, x along a and y in the plane of a and b): C₁₁ = 25.9, C₁₂ = 7.1, C₁₃ = 11.6, C₂₂ = 26.4, C₂₃ = 9.0, C₃₃ = 26.5, C₄₄ = 2.2, C₅₅ = 6.6, C₆₆ = 4.4.", "A polycrystal, by Hill's mean: bulk modulus 14.9 GPa, shear modulus 5.3 GPa, Young's modulus 14.3 GPa, Poisson's ratio 0.34.", "A scan of these strained cells with the program dftd4 found no sharp step in D4."]}, "run_times": {"this_calculation": ["Our DFT code, r²SCAN+D4 relaxation in a fixed cell for the elastic constants, 7 runs (28 atoms, 72 k-points, spin-polarised): from 91 s to 4.0 min (both of those: 4 steps) on 16 vCPUs, summing to 18 min.", "Our DFT code, r²SCAN+D4 single point for the elastic constants (28 atoms, 72 k-points, spin-polarised): 39 s on 16 vCPUs (AMD EPYC).", "dftd4, D4 dispersion coefficients under strain (28 atoms): 2 s on 4 vCPUs (AMD EPYC).", "Together these used 5.0 vCPU-hours."]}}